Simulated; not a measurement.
{"formula": "CaCu2SiS4", "space_group": "I-42m", "property": "Bader charges", "method": {"name": "r²SCAN, with Bader's analysis of the density", "program": "our DFT code", "known_error": "In our tests on over 100 crystals, our DFT code's and VASP's mean charges of an element differed by 0.01 e in the median, and by about 0.3 e at most, in perchlorates, where our DFT code's match a calculation with all the electrons."}, "notes": ["A Bader charge is not an oxidation state: in a salt it's usually smaller, and in an alloy it also counts how the atoms share the space.", "Our own script averages the atoms' charges, and gives any maximum of the density on a bond between two like atoms of a non-metal or metalloid to those atoms.", "The remaining notes are on the crystal's structure and ground state.", "r²SCAN puts Cu's and Ag's filled d levels too high, so such a compound's gap is typically 0.6 to 1.1 eV too narrow, and can close."], "values": {"mean_charges_e": {"Ca": 1.55, "Cu": 0.51, "Si": 2.69, "S": -1.31}, "mean_basin_volumes_Å3": {"Ca": 14.5, "Cu": 14.6, "Si": 5.7, "S": 26.8}}, "structure": {"cell": {"a": 5.876, "c": 9.074}, "sites": [["Ca", "2a", 0, 0, 0], ["Cu", "4d", 0, 0.5, 0.25], ["Si", "2b", 0, 0, 0.5], ["S", "8i", 0.2064, 0.2064, 0.3614]], "relaxed_in": "r²SCAN", "starting_structure": "a calculated one from the Alexandria database"}, "ground_state": {"method": "r²SCAN", "program": "our DFT code", "energy_above_hull_meV_per_atom": 42, "magnetic_order": "none"}, "run_times": {"this_property": ["Our DFT code, r²SCAN single point with Bader charges (8 atoms, 245 k-points): 12 s on 4 vCPUs (AMD EPYC)."]}}